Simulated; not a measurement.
{"reaction": "GeHEt3 → GeEt3 + H", "what": "Loss of H from triethylgermane as a radical, in the gas", "ligands": {"Et": "ethyl"}, "about": "Each species is calculated as one uncharged molecule in vacuum, in its lowest form found, whatever its form in a real solid, liquid or vapour. Molecules are chosen to fill series, and some have never been made.", "series": ["Loss of H from MHEt3 as a radical, in the gas", "Loss of H from GeHZ3 as a radical, in the gas", "Loss of H from GeHₙEt₄₋ₙ as a radical, in the gas"], "method": {"program": "The DFT code, in Gaussian basis sets, with all electrons and scalar relativity (X2C).", "structures": "Shapes, conformers and spins were searched with the learned potential OrbMol-v2. The lowest few of each spin were then relaxed in PBE0-D3(BJ), which also gave the harmonic vibrations. That used x2c-TZVPPall on C and H, and the energies' basis on other atoms.", "energies": "Single points on those structures, each with a search for lower electronic states, in x2c-TZVPPall (quadruple zeta from K on) with added diffuse functions, and with no counterpoise correction. Open shells are unrestricted, and so is a singlet where that lowers it. Each species has the spin that is lowest in ωB97M-V, which is the main method. ωB97M(2) is a double hybrid.", "CCSD(T)": "On restricted Hartree–Fock orbitals, in x2c-TZVPPall, plus MP2's change on going to x2c-QZVPPall with added diffuse functions. Hf to Hg instead have cc-pwCVTZ-PP and cc-pwCVQZ-PP, with core potentials. The valence is correlated, with any shells just under it, and the rest is frozen. It isn't extrapolated to a complete basis.", "thermal_terms": "An ideal gas at 1 bar, of rigid rotors with PBE0-D3(BJ)'s unscaled harmonic vibrations. The entropy of modes under about 100 cm⁻¹ is damped by Grimme's formula. Only one conformer counts, so entropies and free energies of floppy molecules are rough. All the methods share these terms, and the spin–orbit shift.", "charges_and_bond_orders": "Intrinsic charges and spin populations come from the DFT code's own form of intrinsic atomic orbitals, and bond orders are Wiberg–Mayer indices in similar orbitals.", "spin_orbit_coupling": "Only degenerate radicals' first-order lowering is counted, from their PBE0 orbitals, or for a free atom from the DFT code's built-in PBE atom."}, "check_against_measurements": "On 36 measured main-group bond enthalpies (nearly all to H, halogens or alkyls, and none of them to Ga or In), ωB97M-V is off by a mean of 10 kJ/mol (3.1%), and passes the marks that were set beforehand. Its changes between like molecules are 18% off, and 40 of the 40 clear ones have the right sign. The other methods' mean errors are PBE0-D3(BJ) 4.7% on 39, r²SCAN-D4 5.4% on 39, ωB97M(2) 3.3%, CCSD(T) 3.3% on 38. Cases that the two ωB97M functionals were probably fitted to don't count for those.", "check_of_the_search": "Of 139 random reactions that were searched again, with 2.5 times the effort and other random starts, 0 of 263 species and 2 of 32 saddles came out over 4 kJ/mol lower. The largest fall in a barrier was 41 kJ/mol (13%). The reaction enthalpies moved by a mean of 0.1 kJ/mol (0.04%). That leaves out 1 whose repeat hadn't ended.", "products_less_reactants": {"enthalpy_at_298_K_kJ_per_mol": {"ωB97M-V": 355.5, "PBE0-D3(BJ)": 343.3, "r²SCAN-D4": 344.6, "ωB97M(2)": 359.4, "CCSD(T)": 360.3}, "agreement": "The 5 values agree on its sign. They span 17 kJ/mol, or 5% of ωB97M-V's.", "its_parts_kJ_per_mol": {"ωB97M-V electronic energy": 372.5, "spin–orbit shift": 0.0, "PBE0-D3(BJ) zero-point energy": -23.0, "heating to 298 K": 5.9}, "PBE0-D3(BJ)_entropy_at_298_K_J_per_mol_K": 120, "ωB97M-V_Gibbs_energy_at_1_bar_kJ_per_mol": {"298 K": 320, "500 K": 295, "700 K": 270}, "D3(BJ)_dispersion's_part_of_PBE0's_value_kJ_per_mol": 1.6}, "the_broken_bond_in_PBE0-D3(BJ)": {"ligand": "H", "distances_Å": {"Ge–H": 1.543}, "bond_order": 0.93, "relaxed_force_constant_N_per_m": 250, "ligand's_intrinsic_charge_e": -0.12, "ligand's_Bader_charge_e": -0.39, "electronic_energy_to_part_the_unrelaxed_fragments_kJ_per_mol": 361, "their_relaxation_afterwards_kJ_per_mol": {"the rest": -1, "the ligand": 0}}, "ceilings_on_the_rate": {"method": "A rough ceiling, as no path was searched: the equilibrium constant, times the rate at which the two products would rejoin if every collision of hard spheres 5 Å across did so, and at most kT/h. A barrier to rejoining, a change of spin or the need to line up makes the real rate lower, perhaps by powers of ten. It's the forward rate alone, in the high-pressure limit, so a small molecule at a reactor's pressure can be far slower, and a surface far faster. The rates aren't checked against measurements, and an error of 10 kJ/mol changes one 8-fold at 300 °C. The methods share their entropies, whose error can be tenfold too, and isn't in the spread.", "200 °C": {"log10_of_the_rate_per_s": {"ωB97M-V": -22.4, "PBE0-D3(BJ)": -21.0, "r²SCAN-D4": -21.2, "ωB97M(2)": -22.8, "CCSD(T)": -22.9}, "spread_across_methods_in_powers_of_ten": 1.9, "in_ωB97M-V": {"set_by": "the products' parting", "ΔH_kJ_per_mol": 358, "log10_of_the_prefactor_of_exp(−ΔH/RT)_per_s": 17.1}}, "300 °C": {"log10_of_the_rate_per_s": {"ωB97M-V": -15.5, "PBE0-D3(BJ)": -14.4, "r²SCAN-D4": -14.5, "ωB97M(2)": -15.9, "CCSD(T)": -15.9}, "spread_across_methods_in_powers_of_ten": 1.5, "in_ωB97M-V": {"set_by": "the products' parting", "ΔH_kJ_per_mol": 359, "log10_of_the_prefactor_of_exp(−ΔH/RT)_per_s": 17.2}}, "400 °C": {"log10_of_the_rate_per_s": {"ωB97M-V": -10.7, "PBE0-D3(BJ)": -9.7, "r²SCAN-D4": -9.8, "ωB97M(2)": -11.0, "CCSD(T)": -11.1}, "spread_across_methods_in_powers_of_ten": 1.3, "in_ωB97M-V": {"set_by": "the products' parting", "ΔH_kJ_per_mol": 359, "log10_of_the_prefactor_of_exp(−ΔH/RT)_per_s": 17.2}}}, "species": [{"species": "GeHEt3", "name": "triethylgermane", "formula": "C6H16Ge", "spin": "singlet", "starts_relaxed": {"by the learned potential": 32, "by DFT, until clearly higher": 3}, "in_PBE0-D3(BJ)": {"bonds_to_the_centre": [{"ligand": "H", "count": 1, "distances_Å": {"Ge–H": 1.543}, "bond_order": 0.93, "relaxed_force_constant_N_per_m": 250, "ligand's_intrinsic_charge_e": -0.12}, {"ligand": "Et", "count": 3, "distances_Å": {"Ge–C": 1.959}, "bond_order": 0.91, "relaxed_force_constant_N_per_m": 248, "ligand's_intrinsic_charge_e": -0.23}], "angles_degrees": {"C–Ge–C": [110, 111], "C–Ge–H": [109]}, "centre's_charge_e": {"intrinsic": 0.8, "Bader": 1.51}, "dipole_moment_D": 0.58, "highest_filled_level_eV": -7.57, "orbital_gap_eV": 7.39, "zero_point_energy_kJ_per_mol": 536.3, "entropy_at_298_K_J_per_mol_K": 436, "strongest_harmonic_infrared_bands_[cm⁻¹,km/mol]": [[752, 114], [2076, 176], [3037, 112], [3103, 103], [3116, 106]], "atoms_Å": "Ge 0.000 0.000 0.000; H -1.220 0.302 -0.894; C -1.170 1.086 2.441; C -0.600 -0.197 1.854; H -1.508 0.947 3.471; H -0.427 1.887 2.449; H -2.025 1.445 1.862; H 0.252 -0.545 2.444; H -1.342 -0.999 1.884; C 1.465 -1.517 -2.015; C 0.859 -1.647 -0.624; H 1.927 -2.450 -2.346; H 0.710 -1.245 -2.756; H 2.238 -0.745 -2.043; H 1.627 -1.919 0.106; H 0.114 -2.445 -0.600; C 2.505 1.281 0.729; C 1.264 1.492 -0.127; H 3.046 0.378 0.436; H 2.248 1.174 1.786; H 3.203 2.118 0.648; H 0.742 2.407 0.164; H 1.535 1.617 -1.179"}}, {"species": "GeEt3", "name": "triethylgermanium", "formula": "C6H15Ge", "spin": "doublet", "⟨S²⟩_in_ωB97M-V": 0.751, "starts_relaxed": {"by the learned potential": 32, "by DFT, until clearly higher": 3}, "in_PBE0-D3(BJ)": {"bonds_to_the_centre": [{"ligand": "Et", "count": 3, "distances_Å": {"Ge–C": 1.975}, "bond_order": 0.92, "relaxed_force_constant_N_per_m": 225, "ligand's_intrinsic_charge_e": -0.22}], "angles_degrees": {"C–Ge–C": [109]}, "centre's_charge_e": {"intrinsic": 0.65, "Bader": 1.08}, "centre's_intrinsic_spin_population": 0.85, "dipole_moment_D": 0.73, "highest_filled_level_eV": -5.15, "orbital_gap_eV": 3.23, "zero_point_energy_kJ_per_mol": 513.3, "entropy_at_298_K_J_per_mol_K": 441, "strongest_harmonic_infrared_bands_[cm⁻¹,km/mol]": [[575, 33], [3035, 153], [3096, 33], [3103, 59], [3117, 96]], "atoms_Å": "Ge 0.000 0.000 0.000; C -1.163 -1.388 2.314; C -1.357 -0.171 1.424; H -1.925 -1.444 3.095; H -1.214 -2.315 1.738; H -0.190 -1.370 2.810; H -2.341 -0.185 0.950; H -1.309 0.753 2.012; C 0.878 2.062 -1.903; C -0.226 1.738 -0.910; H 0.723 3.035 -2.376; H 0.932 1.315 -2.697; H 1.857 2.090 -1.418; H -1.204 1.735 -1.398; H -0.276 2.496 -0.121; C 2.031 1.022 1.820; C 1.804 -0.089 0.801; H 1.313 0.967 2.641; H 3.032 0.967 2.258; H 1.930 2.010 1.366; H 1.924 -1.072 1.262; H 2.536 -0.033 -0.008"}}, {"species": "H", "name": "hydrogen atom", "formula": "H", "smiles": "[H]", "spin": "doublet", "⟨S²⟩_in_ωB97M-V": 0.75}], "run_times": ["search over shapes, conformers and spins, with the learned potential OrbMol-v2, 2 runs (22 to 23 atoms): 150 to 189 s each on 4 vCPUs (AMD EPYC).", "PBE0-D3(BJ) relaxations and vibrations, in the DFT code, 2 runs (22 to 23 atoms): 277 to 362 s each on 8 vCPUs (AMD EPYC).", "single points in four functionals, with PBE0's charges and bond orders, in the DFT code, 2 runs (22 to 23 atoms): 114 to 117 s each on 8 vCPUs (AMD EPYC).", "PBE0-D3(BJ) relaxations and vibrations, in the DFT code (1 atoms): 4 s on 4 vCPUs (Intel Xeon).", "single points in four functionals, with PBE0's charges and bond orders, in the DFT code (1 atoms): 7 s on 4 vCPUs (Intel Xeon).", "CCSD(T) in a triple-zeta basis, and MP2 in a quadruple-zeta one, in the DFT code (23 atoms): 275 s on 32 vCPUs (AMD EPYC).", "CCSD(T) in a triple-zeta basis, and MP2 in a quadruple-zeta one, in the DFT code (22 atoms): 35 s on one H200.", "CCSD(T) in a triple-zeta basis, and MP2 in a quadruple-zeta one, in the DFT code (1 atoms): 2 s on 4 vCPUs (AMD EPYC).", "PBE0-D3(BJ) single points of the two unrelaxed fragments, in the DFT code (22 atoms): 9 s on 8 vCPUs (AMD EPYC)."]}